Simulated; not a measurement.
{"formula": "LaCu2Ga2", "space_group": "P4/nmm", "property": "plasma frequency and Fermi velocity", "method": {"name": "r²SCAN", "program": "The DFT code and BoltzTraP2 26.3.1", "known_error": "In our tests on 28 metals, its plasma frequencies missed the measured ones by 13% in the median and were mostly too high, most of all in the magnets Fe and FeSn, at 1.7 and 2.6 times the measured."}, "notes": ["BoltzTraP2 interpolated the bands from 1792 irreducible k-points. The sums over the Fermi surface are at 300 K, without spin–orbit coupling. The plasma frequency is Drude's, unscreened. All electrons are taken to have one mean free path λ, which isn't calculated. Correlations that make electrons heavier are left out."], "values": {"plasma_frequency_eV": 4.94, "rms_fermi_velocity_1e5_m_per_s": 5.39, "resistivity_times_mean_free_path_1e-16_ohm_m2": 11.7, "lowest_plasma_frequency_eV": 4.19, "highest_plasma_frequency_eV": 5.27, "resistivity_times_mean_free_path_along_best_axis_1e-16_ohm_m2": 10.2, "resistivity_times_mean_free_path_along_worst_axis_1e-16_ohm_m2": 17.0}, "structure": {"origin_choice": 2, "cell": {"a": 4.283, "c": 9.991}, "sites": [["La", "2c", 0.25, 0.25, 0.2463], ["Cu", "2a", 0.75, 0.25, 0], ["Cu", "2c", 0.25, 0.25, 0.629], ["Ga", "2b", 0.75, 0.25, 0.5], ["Ga", "2c", 0.25, 0.25, 0.8754]], "relaxed_in": "r²SCAN", "starting_structure": "a calculated one from the Alexandria database"}, "ground_state": {"method": "r²SCAN", "program": "dft", "energy_above_hull_meV_per_atom": 14, "magnetic_order": "none"}, "notes_on_the_results": {"notes": ["The plasma frequency is 5.27 eV in the ab plane and 4.19 along c, with a root mean square of 4.94. On their own k-mesh, these sums have 0.59 states per eV and atom at the Fermi level.", "The resistivity times λ is 10.2 × 10⁻¹⁶ Ω m² in the ab plane and 17.0 along c, with a harmonic mean of 11.7."]}, "run_times": {"this_property": ["r²SCAN single point with band energies (10 atoms, 256 k-points, bands at 50 k-points): 13 s on 4 vCPUs (Intel Xeon).", "r²SCAN single point with band energies, 9 runs (10 atoms, 256 k-points): from 14 s (bands at 126 k-points) to 73 s (bands at 896 k-points) on 16 vCPUs, summing to 4.3 min.", "BoltzTraP2, band interpolation and Boltzmann transport, 5 runs (10 atoms, 8 bands): from 7 s (50 irreducible k-points) to 38 s (1,792 irreducible k-points) on 4 vCPUs (AMD EPYC), summing to 77 s.", "Together these used 76 vCPU-minutes."]}}